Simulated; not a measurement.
{"formula": "GeAt4O12", "space_group": "P-1", "property": "point defect", "of": {"defect": "At vacancy", "site_is_one_of": [["At", "2i", 0.0113, 0.7181, 0.3345], ["At", "2i", 0.4894, 0.7794, 0.728]]}, "method": {"name": "r²SCAN supercell at one k-point, searched from several starting structures in PBEsol, corrected for its size, and set against HSE06's band edges", "program": "VASP 6.6.1, with our DFT code for the band edges and the permittivity, and pydefect 0.10.1 for the correction", "known_error": "This sort of defect wasn't checked systematically, but donors' levels deeper than 0.1 eV were 0.4 eV from measured ones on average, and anion vacancies' 0.6 eV; formation energies were 0.5 eV off for Schottky and Frenkel pairs, nearly all in halides, and a like calculation of neutral oxygen vacancies was 0.8 eV off."}, "notes": ["Charges from +3 to −5 were calculated, in a supercell of 68 atoms whose images lie 10.1 Å apart. There, at one mean-value k-point, away from Γ, VASP relaxed 80 defect structures with PBEsol, and then, with r²SCAN, the best at each charge that the defect held. A relaxation stops, often at its first step in the second functional, once it is predicted to gain under 4 meV more in the first or 8 meV in the second, and that gain is counted. One that runs out of steps may have up to 50 meV left. The size correction (after Kumagai and Oba) uses a static permittivity of 14 to 34 by axis.", "The band edges are HSE06's, by our DFT code, 3.3 eV apart. Aligned by the mean electrostatic potential, HSE06's valence-band top lies 0.57 eV below r²SCAN's, and its conduction-band bottom 0.25 eV above r²SCAN's, whose gap is 2.48 eV with the supercell's settings. These values leave out spin–orbit coupling, which narrows the ground state's gap by 0.44 eV. Unless it is said below, a deep level stays put while those edges move, so its depth changes by that edge's shift.", "Each charge's spin was chosen at a k-point that splits degenerate levels, and in PBEsol unless another came close there, so a higher one may be the true one. Only the nearest neighbours are listed, so longer bonds may be left out.", "The remaining notes are on the crystal's structure and ground state.", "Nearly all the compounds of At from which the hull is built are copies of like elements' compounds, so a missing competing phase is likelier than usual.", "Spin–orbit coupling, left out unless a result names it, is strong in At. In our r²SCAN tests it raised four astatides' formation energies by 0.2 eV per At atom, lowered KAtF₄'s by as much, and narrowed the astatides' gaps by up to 0.9 eV.", "The gap in r²SCAN is typically 20 to 30% too narrow, by our tests.", "With spin–orbit coupling a gap in r²SCAN is usually too narrow, so it needn't be nearer the real one than the gap without."], "caution": "Some of these results are doubtful; see the notes after them.", "structure": {"cell": {"a": 5.065, "b": 6.019, "c": 8.132, "alpha": 88.39, "beta": 87.1, "gamma": 89.83}, "sites": [["Ge", "1a", 0, 0, 0], ["At", "2i", 0.0113, 0.7181, 0.3345], ["At", "2i", 0.4894, 0.7794, 0.728], ["O", "2i", 0.1593, 0.2391, 0.8773], ["O", "2i", 0.1894, 0.0426, 0.1934], ["O", "2i", 0.179, 0.5712, 0.6087], ["O", "2i", 0.2694, 0.1092, 0.5484], ["O", "2i", 0.2723, 0.8001, 0.9319], ["O", "2i", 0.3437, 0.4954, 0.2167]], "relaxed_in": "r²SCAN", "starting_structure": "a guess, made by putting other elements into another crystal's structure, with its cell estimated from like compounds, by learned potentials and a fit to DFT's volumes"}, "values": {"stable_charges": null, "transition_levels": null, "formation_energy_with_fermi_level_at_valence_band_top_eV": null, "formation_energy_with_fermi_level_in_mid_gap_eV": null}, "ground_state": {"method": "r²SCAN", "program": "our DFT code", "energy_above_hull_meV_per_atom": 58, "magnetic_order": "none"}, "notes_on_the_results": {"notes": ["The defect's levels aren't settled, since at a charge of −3 a run didn't finish or didn't settle.", "The study goes on without counting those runs of the defect, so none of the numbers below is settled. As the Fermi level rises through the gap, the defect's charge goes from +3 to +2, then 0, then −1, then −2, then −5. (+3/+2) lies 0.59 eV above the valence-band top and 2.71 eV below the conduction-band bottom. (+2/0) lies 1.12 eV above the valence-band top and 2.19 eV below the conduction-band bottom. It takes more than one electron at once (negative U), and there the charge +1 lies 0.54 eV higher. (0/−1) lies 1.25 eV above the valence-band top and 2.06 eV below the conduction-band bottom. (−1/−2) lies 1.75 eV above the valence-band top and 1.55 eV below the conduction-band bottom. (−2/−5) lies 2.00 eV above the valence-band top and 1.30 eV below the conduction-band bottom. It takes more than one electron at once (negative U), and there the charge −3 lies 0.35 eV higher and −4 lies 0.41 eV higher.", "At a charge of −5, one O atom nearby moves 1.1 Å away from the site, and then has 2 At at 2.11 to 2.37 Å and 1 O at 2.47 Å, while 2 other O atoms move 0.7 to 1.0 Å. At a charge of −2, with one unpaired electron and 95% of the atoms' spin on two O, one O atom nearby moves 1.5 Å, and then has 1 O at 1.32 Å. At a charge of −1, with two unpaired electrons and 94% of the atoms' spin on two O, one O atom nearby moves 1.5 Å towards the site, and then has 1 O at 1.24 Å. At a charge of 0, with one unpaired electron and 70% of the atoms' spin on two O, one O atom nearby moves 3.0 Å, into the empty site, and then has 2 O at 1.31 to 1.43 Å. At a charge of +2, with one unpaired electron and 84% of the atoms' spin on three O, one O atom nearby moves 3.1 Å, into the empty site, and then has 1 O at 1.32 Å, and 4 atoms have between them formed 2 O–O bonds of 1.27 to 1.32 Å.", "Formation energy, not settled: 3.64 eV with the Fermi level in mid-gap (1.22 eV at the valence-band top and −3.48 eV at the conduction-band bottom), with a chemical potential, counted from the element at 0 K, of 0.00 eV for At, in equilibrium with elemental At and solid At₂O₅ (structure by analogy). By these energies the crystal can't form from O₂ at 1000 K and 1 bar (−1.10 eV for O), so, of the growths that its competing phases allow, the one that needs the least of that gas is taken, whether or not it is the best. Where the energy is below zero, the defect would form until it had moved the Fermi level. These energies put the crystal 58 meV per atom above its competing phases of other formulas, so it is taken as level with them, which narrows the chemical potentials' range or fixes them.", "At a charge of −4 the defect can capture an electron from the conduction-band bottom, which frees 1.72 eV. Its luminescence isn't settled, since its levels aren't, so these numbers are only for information. The atoms then move, by 4.9 amu^½ Å in mass-weighted distance, and give 1.58 eV to phonons, so the emission peaks at 0.14 eV. Of that relaxation, 0.46 eV is the correction for the cell's size, mostly for the ions' polarisation beyond it. The motion and its forces are only those within the cell. By the forces that set off that motion, the phonons' mean energy is 45 meV, and so the Huang–Rhys factor is 35. That makes the band 0.62 eV wide at half its height in the cold, and 0.75 eV at 300 K. The two states' parabolas cross 0.00 eV up, which is the classical barrier to capture without light. Any error in HSE06's gap passes into these energies. This capture is at the level (−4/−5), 1.58 eV above the valence-band top and 1.72 eV below the conduction-band bottom. That isn't among the levels above, since the state at a charge of −4 misses being stable by 0.41 eV where it comes nearest. In that state, with one unpaired electron and 87% of the atoms' spin on one O, one O atom nearby moves 1.1 Å away from the site, and then has 2 At at 2.08 to 2.39 Å and 1 O at 2.47 Å, while one other O atom moves 0.6 Å.", "At a charge of −3 at least one starting structure didn't settle, or rearranged the whole cell, and is left out. It didn't settle on every site, so a lower one may have been missed. At a charge of −3 or above, the vacancy's holes can bond the anions around it in many ways. So further starting structures brought those anions together, or moved one towards the empty site. The most promising new structures, if any, were also relaxed in r²SCAN, and count where it finds them clearly lower. A still lower one isn't ruled out. At a charge of −5 the correction for the cell's size is 3.3 eV. It takes the charge as a point, and hasn't been tested here at so high a charge, so what rests on that state is less sure than usual."]}, "run_times": {"this_property": ["Our DFT code, r²SCAN single point (17 atoms, 40 k-points): 19 s on 4 vCPUs (Intel Xeon).", "Our DFT code, HSE06 single point with band energies (17 atoms, 40 k-points, bands at 2 k-points): 2.3 min on 16 vCPUs (Intel Xeon).", "Our DFT code, r²SCAN single point with band energies (17 atoms, 80 k-points, bands at 4 k-points): 17 s on 16 vCPUs (Intel Xeon).", "Our DFT code, r²SCAN DFPT Γ-point phonons, permittivity and Born charges with their ground state (17 atoms, 72 k-points, 384-point k-mesh for the field's response in a reduced basis): 45 min on 16 vCPUs (Intel Xeon).", "pydefect, finite-size charge corrections, 93 runs: 2 to 4 s each on 4 vCPUs, summing to 3.5 min.", "Its runs, timed or not, include those on the perfect crystal, and any on an element, but not those behind its hull of competing phases."]}}